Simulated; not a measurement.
{"formula": "LaAs2", "space_group": "P2_1/c", "property": "phonon spectrum", "method": {"name": "harmonic phonons by finite displacements in r²SCAN+rVV10", "program": "The DFT code for the forces and phonopy 4.13 for the interpolation, with our own scripts for the force constants and sums", "known_error": "In our tests of r²SCAN on insulators without moments, the highest optical frequency at Γ, without any longitudinal shift, was typically 1.3% from the measured one (91 crystals) and the entropy at 298 K 1.2% (62), with nine in ten within about 6 and 4%, but one soft polar mode was 30% too low."}, "notes": ["The force constants are from frozen waves at 10 distinct wavevectors, on a superlattice that is at least 16 Å across.", "The LO–TO splitting is from Born charges and ε∞ found by perturbation theory with r²SCAN.", "The optical frequencies at Γ are without the shift of the longitudinal modes.", "The sums over the modes are given whether or not the crystal survives to each temperature, and leave out anharmonicity and thermal expansion.", "An instability between the calculated wavevectors could be missed, as could a weak one to a uniform strain.", "The Debye temperature is that of a Debye spectrum with the same mean frequency, and can lie far from the usual one, which rests on the sound waves.", "The dispersion's lines are in the reciprocal axes of the conventional cell, and run from Γ up to the wave that doubles the primitive cell. A point with * is interpolated, which is least sure for the lowest branches, and can make a real mode imaginary. At ζ = 0 the longitudinal modes have their shift for that direction.", "Wavevectors q are in the reciprocal axes of the conventional cell."], "caution": "The crystal's structure or ground state is in some doubt; see the notes after the results.", "values": {"has_imaginary_modes": false, "highest_frequency_cm-1": 238, "optical_frequencies_at_gamma_cm-1": [71, 71, 78, 78, 85, 98, 101, 108, 112, 117, 117, 118, 120, 127, 130, 133, 142, 150, 154, 155, 159, 161, 164, 165, 166, 166, 168, 220, 221, 227, 229, 230, 231], "highest_longitudinal_frequency_at_gamma_cm-1": 233, "frequencies_at_zone_boundary_cm-1": {"q = (0, 0, 1/2)": [40, 40, 44, 44, 69, 69, 91, 91, 95, 95, 102, 102, 111, 111, 122, 122, 128, 128, 140, 140, 156, 156, 158, 158, 159, 159, 166, 166, 180, 180, 221, 221, 227, 227, 231, 231], "q = (0, 1/2, 0)": [51, 51, 61, 61, 71, 71, 87, 87, 91, 91, 95, 95, 101, 101, 123, 123, 140, 140, 142, 142, 151, 151, 154, 154, 162, 162, 172, 172, 173, 173, 220, 220, 229, 229, 229, 229], "q = (1/2, 0, 0)": [62, 68, 81, 85, 91, 93, 95, 96, 98, 101, 102, 104, 108, 110, 116, 121, 132, 134, 139, 144, 145, 146, 147, 152, 153, 158, 166, 167, 170, 174, 219, 219, 227, 230, 234, 237], "q = (0, 1/2, 1/2)": [62, 62, 63, 63, 71, 71, 79, 79, 88, 88, 104, 104, 109, 109, 113, 113, 132, 132, 142, 142, 148, 148, 158, 158, 167, 167, 173, 173, 173, 173, 220, 220, 229, 229, 229, 229], "q = (1/2, 1/2, 0)": [68, 68, 78, 78, 92, 92, 96, 96, 101, 101, 105, 105, 114, 114, 116, 116, 127, 127, 138, 138, 145, 145, 150, 150, 156, 156, 166, 166, 171, 171, 222, 222, 229, 229, 238, 238], "q = (1/2, 0, 1/2)": [70, 70, 85, 85, 93, 93, 93, 93, 98, 98, 106, 106, 111, 111, 113, 113, 128, 128, 142, 142, 147, 147, 152, 152, 157, 157, 167, 167, 170, 170, 219, 219, 228, 228, 236, 236], "q = (1/2, 1/2, 1/2)": [71, 71, 83, 83, 90, 90, 97, 97, 100, 100, 107, 107, 107, 107, 117, 117, 122, 122, 139, 139, 147, 147, 153, 153, 155, 155, 165, 165, 171, 171, 222, 222, 229, 229, 238, 238]}, "dispersion_cm-1": {"(ζ, 0, 0)": {"ζ = 0": [0, 0, 0, 71, 72, 78, 78, 85, 98, 101, 108, 112, 117, 117, 119, 120, 127, 130, 133, 142, 150, 155, 157, 161, 164, 165, 165, 166, 168, 186, 220, 221, 227, 229, 231, 232], "ζ = 1/4*": [53, 56, 70, 70, 74, 84, 91, 94, 100, 102, 104, 106, 108, 109, 116, 121, 124, 130, 141, 141, 144, 152, 152, 156, 157, 165, 165, 167, 168, 180, 219, 219, 229, 230, 233, 234], "ζ = 1/2": [62, 68, 81, 85, 91, 93, 95, 96, 98, 101, 102, 104, 108, 110, 116, 121, 132, 134, 139, 144, 145, 146, 147, 152, 153, 158, 166, 167, 170, 174, 219, 219, 227, 230, 234, 237]}, "(0, ζ, 0)": {"ζ = 0": [0, 0, 0, 71, 71, 78, 78, 85, 98, 103, 108, 113, 117, 117, 118, 120, 127, 130, 133, 142, 150, 154, 155, 159, 161, 164, 165, 166, 168, 184, 220, 221, 227, 229, 230, 231], "ζ = 1/4*": [29, 33, 46, 64, 70, 77, 81, 84, 88, 97, 97, 108, 109, 119, 122, 124, 132, 134, 136, 145, 146, 151, 155, 158, 162, 164, 166, 169, 170, 181, 220, 221, 228, 229, 230, 230], "ζ = 1/2": [51, 51, 61, 61, 71, 71, 87, 87, 91, 91, 95, 95, 101, 101, 123, 123, 140, 140, 142, 142, 151, 151, 154, 154, 162, 162, 172, 172, 173, 173, 220, 220, 229, 229, 229, 229]}, "(0, 0, ζ)": {"ζ = 0": [0, 0, 0, 71, 71, 78, 78, 85, 98, 101, 108, 112, 117, 117, 119, 120, 127, 130, 133, 142, 150, 155, 157, 161, 161, 164, 165, 165, 168, 187, 220, 221, 227, 229, 230, 231], "ζ = 1/4*": [21, 22, 36, 58, 62, 80, 89, 90, 95, 99, 101, 106, 113, 115, 120, 125, 127, 128, 136, 141, 152, 155, 157, 159, 160, 163, 164, 167, 172, 185, 220, 221, 227, 228, 230, 231], "ζ = 1/2": [40, 40, 44, 44, 69, 69, 91, 91, 95, 95, 102, 102, 111, 111, 122, 122, 128, 128, 140, 140, 156, 156, 158, 158, 159, 159, 166, 166, 180, 180, 221, 221, 227, 227, 231, 231]}}, "density_of_states": {"bin_width_cm-1": 20, "percent_of_modes": [0, 1, 3, 9, 15, 14, 10, 18, 13, 0, 3, 14]}, "mean_frequency_cm-1": 138, "mean_frequency_by_element_cm-1": {"La": 114, "As": 150}, "debye_temperature_of_the_mean_frequency_K": 264, "widest_gap_cm-1": 27, "branch_groups": [{"branches": 30, "range_cm-1": [0, 191], "kinetic_energy_percent": {"As": 60, "La": 40}}, {"branches": 6, "range_cm-1": [218, 238], "kinetic_energy_percent": {"As": 98}}], "zero_point_energy_meV_per_atom": 25.6, "vibrational_free_energy_meV_per_atom": {"50 K": 25, "100 K": 20, "200 K": -2, "298 K": -36, "600 K": -183, "1000 K": -438}, "vibrational_entropy_J_per_K_mol_atoms": {"50 K": 4.3, "100 K": 13.9, "200 K": 28.2, "298 K": 37.6, "600 K": 54.7, "1000 K": 67.3}, "isochoric_heat_capacity_J_per_K_mol_atoms": {"50 K": 9.1, "100 K": 18.0, "200 K": 22.8, "298 K": 23.9, "600 K": 24.7, "1000 K": 24.9}, "isochoric_specific_heat_at_298_K_J_per_g_K": 0.249, "mean_on_site_force_constant_N_per_m": {"La": 118, "As": 112}, "rms_displacement_along_one_axis_at_298_K_Å": {"La": 0.08, "As": 0.089}, "rms_displacement_along_one_axis_at_0_K_Å": {"La": 0.035, "As": 0.042}, "rms_displacement_by_axis_at_298_K_Å": {"La": {"a": 0.079, "b": 0.082, "c": 0.08}, "As": {"a": 0.09, "b": 0.088, "c": 0.087}}}, "structure": {"cell": {"a": 4.24, "b": 6.935, "c": 10.683, "beta": 106.6}, "sites": [["La", "4e", 0.0877, 0.1847, 0.361], ["As", "4e", 0.284, 0.6228, 0.4506], ["As", "4e", 0.4649, 0.15, 0.6704]], "relaxed_in": "r²SCAN+rVV10", "starting_structure": "a calculated one from the Materials Project"}, "ground_state": {"method": "r²SCAN+rVV10", "program": "dft", "energy_above_hull_meV_per_atom": 0, "magnetic_order": "none"}, "notes_on_the_results": {"notes": ["The zone's boundary is listed only where a wave doubles the cell. The softest mode there has 51% of its kinetic energy on As and 49% on La, and moves the atoms mostly along b.", "The remaining notes are on the crystal's structure and ground state.", "In r²SCAN+rVV10, a gap as narrow as this crystal's is often half the real one, or less."]}, "run_times": {"this_property": ["r²SCAN+rVV10 single point, 82 runs: from 14 s (12 atoms, 192 k-points) to 2.1 min (24 atoms, 96 k-points) on 16 vCPUs, summing to 99 min.", "r²SCAN+rVV10 single point, 36 runs (48 atoms, 48 k-points): 76 s to 5.7 min each on 16 vCPUs, summing to 78 min.", "r²SCAN DFPT permittivity and Born charges with their ground state (12 atoms, 72 k-points, further k-points of its own for the field's response): 2.2 min on 16 vCPUs (AMD EPYC).", "phonopy, phonon spectrum and thermal properties from given force constants (12 atoms): 3 s on 4 vCPUs (AMD EPYC).", "phonopy, phonon density of states from given force constants (12 atoms): 2 s on 4 vCPUs (AMD EPYC).", "phonopy, phonon dispersion from given force constants (12 atoms): 2 s on 4 vCPUs (AMD EPYC).", "Together these used 48 vCPU-hours."]}}